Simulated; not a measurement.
{"formula": "HfTi3Ru2", "space_group": "P4/mmm", "property": "electric field gradients and quadrupole couplings", "method": {"name": "r²SCAN", "program": "dft", "known_error": "In our tests on 74 crystals, 83 quadrupole couplings of various elements lay typically 10% from the measured ones, and within 25% four times in five, though small ones can be far off."}, "notes": ["The gradients are for atoms at rest. Vzz is the tensor's principal value of largest size. A coupling is the size of eQVzz/h, for the isotope's tabulated quadrupole moment Q (Stone, IAEA, INDC(NDS)-0833, 2021). A site's number counts its element's sites in the structure's order.", "Spin–orbit coupling is left out, which can move the gradients at and beside Hf. In our tests it moved some heavy elements' by next to nothing, and Bi's in Bi₂Se₃ by over half."], "caution": "Some of these results are doubtful; see the notes after them.", "structure": {"cell": {"a": 3.089, "c": 10.08}, "sites": [["Hf", "1a", 0, 0, 0], ["Ti", "1d", 0.5, 0.5, 0.5], ["Ti", "2h", 0.5, 0.5, 0.1996], ["Ru", "2g", 0, 0, 0.3479]], "relaxed_in": "r²SCAN", "starting_structure": "a calculated one from the Alexandria database"}, "values": {"sites": {"Hf": {"Vzz_1e21_V_per_m2": 4.56, "asymmetry": 0.0, "isotope": "177Hf", "quadrupole_coupling_size_MHz": 372, "highest_NQR_line_MHz": 79.6}, "Ti1": {"Vzz_1e21_V_per_m2": -0.38, "asymmetry": 0.0, "Vzz_axis": "along c", "isotope": "49Ti", "quadrupole_coupling_size_MHz": 2.25, "highest_NQR_line_MHz": 0.483}, "Ti2": {"Vzz_1e21_V_per_m2": 0.71, "asymmetry": 0.0, "Vzz_axis": "along c", "isotope": "49Ti", "quadrupole_coupling_size_MHz": 4.22, "highest_NQR_line_MHz": 0.905}, "Ru": {"Vzz_1e21_V_per_m2": null}}}, "ground_state": {"method": "r²SCAN", "program": "dft", "energy_above_hull_meV_per_atom": 49, "magnetic_order": "none"}, "notes_on_the_results": {"notes": ["In 10²¹ V/m², Vzz comes out as −0.15 (asymmetry 0.00) at Ru. That isn't given as a value, since it changes much with the k-points.", "At Hf, a coarser mesh of k-points may change the gradient by up to a quarter, or by 0.04 × 10²¹ V/m² where it is small."]}, "run_times": {"this_property": ["r²SCAN single point with electric field gradients (6 atoms, 4,056 k-points): 24 s on 16 vCPUs (Intel Xeon).", "r²SCAN single point with electric field gradients (6 atoms, 1,936 k-points): 44 s on 4 vCPUs (Intel Xeon).", "Together these used 9.3 vCPU-minutes."]}}